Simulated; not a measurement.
{"formula": "FeB", "space_group": "Pnma", "property": "the elastic constants, and the bulk, shear and Young's moduli", "method": {"name": "small strains, starting from the crystal as relaxed in LAK", "program": "VASP 6.6.1", "run_in": "LAK", "as_run": ["VASP strained the relaxed crystal, in LAK."], "in_general": "The cell is strained slightly along each independent direction, its atoms are relaxed, and the elastic constants are read from the stresses, in the ground state's own method and magnetic order. The moduli are Hill's means for a dense polycrystal at 0 K. They say how a perfect crystal gives at first, and nothing of when it yields or breaks. Our DFT code, VASP or ABINIT gives the forces and stresses, and our own scripts fit the constants to them. Outside our DFT code they also relax the atoms, and they correct VASP's stress for its cutoff."}, "notes": ["VASP strained the relaxed crystal, in LAK."], "caution": "Some of these results are doubtful; see the notes after them.", "values": {"bulk_modulus_in_GPa": null, "shear_modulus_in_GPa": null, "Young's_modulus_in_GPa": null}, "structure": {"cell": {"a": 5.668, "b": 2.966, "c": 4.21}, "sites": [["Fe", "4c", 0.1723, 0.25, 0.1141], ["B", "4c", 0.0303, 0.25, 0.5969]], "relaxed_in": "LAK", "starting_structure": "a measured one from the Crystallography Open Database"}, "notes_on_the_results": {"notes": ["Stiffness: no reliable result. A strained cell lies 1.9 meV per atom higher than it would if its stress were linear in the strain, so the stresses give no reliable elastic constants. That can happen where a strain lets an open shell's orbitals or spins settle into another state, or where the crystal is near an instability.", "A linear fit to the stresses all the same gives, in GPa, C₁₁ = 217, C₁₂ = −3.6, C₁₃ = −2.3, C₂₂ = 402, C₂₃ = −25.7, C₃₃ = 252, C₄₄ = 149, C₅₅ = 124, C₆₆ = 150 (atoms relaxed under strains of about 2%, x along a and y in the plane of a and b). Hill's mean of those gives a bulk modulus of 87.2 GPa and a shear modulus of 142 GPa. These numbers may be far off, and don't count as results."]}, "run_times": {"this_calculation": ["The learned potential PET-OMat, finite-difference Hessian to precondition DFT's relaxation, 7 runs (8 atoms): 8 to 10 s each on 4 vCPUs (Intel Xeon), summing to 61 s.", "VASP, LAK relaxation in a fixed cell for the elastic constants, 7 runs (8 atoms, 4,416 k-points, spin-polarised): from 75 min (5 steps) to 2.8 h (7 steps) on 32 vCPUs, summing to 16 h.", "Together these used 499 vCPU-hours."]}}